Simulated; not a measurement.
{"step": "ScCp2Cl* → ScCp2* + Cl*", "covered_by": "Sc*, 21 in the cell, or 10.3 a nm²", "abbreviations": {"Cp": "cyclopentadienyl, C5H5"}, "face": "Al₃Sc(111)", "about": "Part of a network of reactions for the thermal atomic layer deposition of Al3Sc on itself. The slab was cut from the crystal at rev-vdW-DF2's lattice (a = 4.094 Å), and is 7.3 Å thick, with its lowest 50% of atoms held and Al and Sc outermost. In rev-vdW-DF2 it had the lowest surface energy of 9 endings of 5 low-index faces that aren't polar, each in its smallest cell, at chemical potentials midway between those of the film's equilibria with its two neighbouring solids. In rev-vdW-DF2's tests of this slab with Cl, CO and an adatom, a finer k-mesh than the energies' moved an energy of adsorption by up to 0.03 eV (2.3%), a wider cell (where the site was the same) by 0.04 eV (2.8%), and more held layers by 0.11 eV (7.6%), where the percentages are of those energies' mean size.", "method": "Plane-wave PAW DFT in our DFT code. rev-vdW-DF2 made the structures and vibrations, from starts that learned potentials proposed, and r²SCAN+rVV10, optB88-vdW and RPBE are single points on those structures. optB88-vdW is close kin to rev-vdW-DF2, so their agreement shows little. RPBE has no dispersion, so it binds large fragments too weakly, to the slab and to each other. A star marks what is adsorbed. Energies are electronic, with no zero-point energy unless they say so. PET-MAD ran with D3 dispersion. The slab is Al84Sc28, with its lowest 56 atoms held, in a cell of 2.03 nm² by 27.5 Å, with a dipole correction. Its k-mesh is 2×2 shifted for structures and 2×2 shifted for energies, which are extrapolated from a Gaussian smearing of 0.2 eV. Each energy had a search for lower electronic states. rev-vdW-DF2's also tested for a magnet, and the other methods have spin only where it found one. But r²SCAN+rVV10, which favours magnets, was tried with spin on this layer in any case. In a bond or a structure the slab's atoms are marked (s) and the layer's (l), and z is from the slab's highest atom under the layer alone. Atoms count as bonded within 1.22 times the sum of their covalent radii plus 0.1 Å, and hollows of different stacking aren't told apart. Wavenumbers are with the slab held still, so by the reduced mass the stretch of a bond to one of its atoms is too low, by up to about half where that atom is much the lighter. The layer is held still too, so the stretch of a heavy atom's bond to one of its light atoms can be several times too low. The layer serves as the surface. Its atoms stay near their places in the lowest arrangement found in which all touch the slab, and none of the slab's moves by over about 1.8 Å. Each energy is taken against that layer alone. Whatever the equation names is added to the whole layer. Whether such a layer would form, or last at a process's temperature, isn't tested here. Each reactant and product is at its lowest found, in a cell of its own with the whole layer.", "the_layer_alone_in_rev-vdW-DF2": {"copies_by_their_bonds": {"Sc to 3 Al": 14, "Sc to 1 Sc": 7}, "contacts_of_bonding_length_between_copies": {"Sc–Sc": 63}}, "search": "The learned potential PET-MAD began 18 scans and 40 guesses with the bonds half made, and refined the lowest. DFT tried 3 of its lowest paths, and a lower one may exist. Moves between sites are taken to be faster than the step.", "known_errors": ["Against 15 barriers of small molecules on Ru, Rh, Ir and NiAl, derived from measurements (three are those of functionals that match molecular beams, one of them RPBE), the mean absolute error was 0.41 eV (46% of the mean size) in rev-vdW-DF2, 0.50 (55%) in r²SCAN+rVV10, 0.35 (39%) in optB88-vdW and 0.16 (18%) in RPBE. On average rev-vdW-DF2 put the 7 from the gas 0.56 eV (77%) too low, the 5 splittings on the surface 0.29 eV (31%) too low and the 3 recombinations 0.28 eV (22%) too high. In rev-vdW-DF2, 29 differences between them of over 0.2 eV (0.87 on average) were 58% off, and 86% had the right sign. So rev-vdW-DF2 missed our pass mark (0.2 eV and 25%, with differences under 50% off and 85% right in sign). RPBE met it. Trends between faces are barely tested. No measured case had a halogen, a precursor or a large ligand, or was on Mo or a silicide.", "In all 26 whole reactions that were checked against tabulated enthalpies (of metal halides, carbonyls and RuO₄), all four methods put the way from the gaseous precursor to the film too far uphill, by a mean 1.6 to 1.9 eV a molecule (47% to 57% of the mean size). Their spread doesn't show this error, and how it's shared among the steps is unknown.", "That check is of clean faces. Among spectators only two values were checked, water's binding among O on Ru and CO's barrier to burning among O on Rh (with 0.44 of a layer, against the measured 0.5), and the mean absolute error was 0.18 eV (20% of the mean size) in rev-vdW-DF2, 0.33 (37%) in r²SCAN+rVV10, 0.18 (21%) in optB88-vdW and 0.27 (30%) in RPBE. These are too few for a pass.", "A lower arrangement may exist. A fragment that is no step's reactant has seldom had such a start.", "Of 161 random states and tops on covered faces, a search twice as long from another seed found one lower by over 0.1 eV for 29 (18%), by 1.12 eV at most, and only a higher one for 25. It found one for 1 of the 2 that had none.", "In 14 random cases with no spin in the narrower cells, VASP's r²SCAN+rVV10 gave the saddles' heights over their two ends within 0.008 eV of this program's on average (1.0% of their mean size), and 0.04 eV at worst."], "outcome": "The top is a saddle that was converged on DFT's forces, with a negative curvature along its mode. DFT relaxations from its two sides gave the structures before and after it. Those could stop at 0.05 eV/Å, so either may be a shelf and no true minimum.", "top_above_the_reactants_eV": {"covered": {"rev-vdW-DF2": 0.13, "r²SCAN+rVV10": 0.08, "optB88-vdW": 0.14, "RPBE": 0.12, "range": "0.06 eV, 51% of their mean size (0.06 eV without RPBE)"}, "clean": {"rev-vdW-DF2": 0.23, "r²SCAN+rVV10": 0.25, "optB88-vdW": 0.29, "RPBE": 0.49}}, "top_above_the_free_molecule_eV": {"covered": {"rev-vdW-DF2": -3.18, "r²SCAN+rVV10": -3.29, "optB88-vdW": -3.27, "RPBE": -1.19, "range": "2.10 eV, 77% of their mean size (0.11 eV without RPBE)", "signs": "agree"}, "clean": {"rev-vdW-DF2": -1.17, "r²SCAN+rVV10": -1.16, "optB88-vdW": -1.22, "RPBE": 0.32}}, "rise_of_the_top_from_the_clean_face_eV": {"rev-vdW-DF2": -2.01, "r²SCAN+rVV10": -2.13, "optB88-vdW": -2.05, "RPBE": -1.51, "range": "0.62 eV, 32% of their mean size (0.12 eV without RPBE)", "signs": "agree"}, "rates": {"about": "By transition-state theory, at kT/h over the highest in free energy of the top and the two sides, with no tunnelling, diffusion or count of equivalent paths. Where two fragments meet, a constant is per site, and is to be multiplied by both coverages. The adsorbate's atoms vibrate harmonically on a rigid slab, with imaginary modes and those under 50 cm⁻¹ raised to that, which understates the entropy of what is loosely bound. They leave out the layer's own vibrations and the entropy of its arrangements. The products apart have no energy here, so no rise to them is counted.", "°C": [200, 300, 400], "forward": {"rev-vdW-DF2_zero_point_change_to_the_top_eV": -0.03, "rev-vdW-DF2_prefactor_over_the_top_at_300_°C_per_s": "3.9e+12", "log10_rate_constant_per_s": {"rev-vdW-DF2": [11.4, 11.7, 11.8], "r²SCAN+rVV10": [12.0, 12.1, 12.2], "optB88-vdW": [11.4, 11.6, 11.8], "RPBE": [11.6, 11.8, 11.9], "range": [0.6, 0.5, 0.4], "range_without_RPBE": [0.6, 0.5, 0.4]}}, "from_the_gas": {"about": "Of an ideal gas that is trapped at every collision, and then either leaves or takes this step, on 15 sites a nm².", "collisions_per_site_and_s_at_10_Pa": [5600.0, 5100.0, 4700.0], "log10_chance_per_collision": {"rev-vdW-DF2": [0.0, 0.0, 0.0], "r²SCAN+rVV10": [0.0, 0.0, 0.0], "optB88-vdW": [0.0, 0.0, 0.0], "RPBE": [0.0, 0.0, 0.0], "range": [0.0, 0.0, 0.0], "range_without_RPBE": [0.0, 0.0, 0.0]}}}, "in_rev-vdW-DF2": {"apart": {"ScCp2Cl*": "Sc to 4 Sc; C to 1 Sc (×3); H to 1 Sc (×3); C to 3 Sc; Cl to 3 Sc"}, "along_the_path": {"before": {"eV_against_the_top_on_the_structures_mesh": -0.12, "parting_Sc1–Cl22_Å": 2.76, "bonded": "Sc to 4 Sc; C to 1 Sc (×3); H to 1 Sc (×3); C to 3 Sc; Cl to 3 Sc"}, "top": {"eV_against_the_top_on_the_structures_mesh": 0.0, "parting_Sc1–Cl22_Å": 3.04, "bonded": "Sc to 4 Sc; C to 1 Sc (×4); C to 3 Sc; H to 1 Sc (×2); Cl to 3 Sc"}, "after": {"eV_against_the_top_on_the_structures_mesh": -0.07, "parting_Sc1–Cl22_Å": 3.77, "bonded": "Sc to 4 Sc; C to 1 Sc (×4); C to 3 Sc; H to 1 Sc (×2); Cl to 3 Sc"}}, "at_the_top": {"bonds_to_the_slab_Å": {"Sc1–Sc(l)": [3.17, 3.33, 3.37, 3.43], "C2–Sc(l)": [2.38], "C4–Sc(l)": [2.38, 2.42, 2.5], "H5–Sc(l)": [2.05], "C6–Sc(l)": [2.25], "H7–Sc(l)": [2.26], "C16–Sc(l)": [2.54], "C18–Sc(l)": [2.65], "Cl22–Sc(l)": [2.62, 2.63, 3.05]}, "own_bonds_Å": {"Sc1–C2": 2.45, "C2–C4": 1.52, "C4–H5": 1.16, "Sc1–C6": 2.57, "C4–C6": 1.53, "Sc1–C8": 2.43, "C6–C8": 1.45, "Sc1–C10": 2.4, "C2–C10": 1.45, "C8–C10": 1.4, "Sc1–C12": 2.49, "Sc1–C14": 2.5, "C12–C14": 1.41, "Sc1–C16": 2.53, "C14–C16": 1.42, "Sc1–C18": 2.55, "C16–C18": 1.43, "Sc1–C20": 2.51, "C12–C20": 1.42, "C18–C20": 1.42, "Sc1–Cl22": 3.04}, "bader_charge_e": -2.57, "bader_charges_e": {"Sc1": 1.08, "C2": -0.41, "C4": -0.59, "C6": -0.43, "C8": -0.16, "C10": -0.14, "C12": -0.14, "C14": -0.13, "C16": -0.29, "C18": -0.25, "C20": -0.11, "Cl22": -0.91}, "work_function_eV": {"the_layer_alone": 3.72, "with_it": 3.4}, "moment_of_the_cell_μB": 0.19, "wavenumbers_cm-1": "57i 42 77 83 90 110 122 137 157 176 186 209 236 252 271 291 325 356 535 550 580 585 674 683 695 710 715 758 785 801 809 820 834 842 867 878 905 994 1003 1016 1037 1046 1055 1057 1073 1109 1201 1234 1251 1290 1317 1347 1352 1406 1413 1419 2238 2769 2777 2803 2961 3109 3123 3136 3143 3158", "structure_Å": "Sc1 0.00 0.00 5.17; C2 -2.21 0.96 4.71; H3 -3.14 0.48 4.33; C4 -1.72 2.28 4.12; H5 -2.54 3.08 4.31; C6 -0.56 2.51 5.09; H7 -0.07 3.52 5.12; C8 -0.92 1.91 6.36; H9 -0.45 2.14 7.32; C10 -1.96 1.00 6.13; H11 -2.46 0.39 6.88; C12 0.61 -1.14 7.29; H13 0.85 -0.52 8.15; C14 1.53 -1.60 6.32; H15 2.60 -1.40 6.30; C16 0.82 -2.39 5.38; H17 1.31 -3.08 4.66; C18 -0.55 -2.41 5.77; H19 -1.36 -3.03 5.35; C20 -0.67 -1.64 6.95; H21 -1.59 -1.50 7.52; Cl22 2.76 0.90 4.27; Sc(l) -1.62 0.40 2.47; Sc(l) -0.37 -2.61 3.14; Sc(l) 1.64 -0.29 2.24; Sc(l) 0.43 2.69 3.07; Sc(l) -2.63 3.52 2.31; Sc(l) 4.95 -0.81 3.01; Sc(l) 3.87 2.34 2.37"}}, "notes": ["ScCp2Cl* is bound differently on the clean face (Cl to 1 Sc), so the two faces' values are of unlike states.", "The two faces' tops are bound in unlike ways, so their difference includes a change of path."], "doubts": ["Some of these results are doubtful; see the notes after them."], "notes_on_the_results": {"doubts": ["ScCp2Cl* had the program's warning on its electronic state: unconfirmed state.", "In rev-vdW-DF2 2 of 4 starts of ScCp2Cl* didn't stay as they were. The lowest of those became Sc(cyclo[CCHCHCHCH])CpCl* + H*, 1.44 eV below the given state, which may be short-lived.", "On PET-MAD 64 of 112 starts of ScCp2Cl* broke up, so it may split as it lands. Its state is only the lowest that stayed whole.", "The top has a moment in r²SCAN+rVV10 that differs from rev-vdW-DF2's by over 2 μB, so that energy may include the slab's own magnetism.", "The top had the program's warning on its electronic state: unconfirmed state.", "The layer alone has a moment in r²SCAN+rVV10 that differs from rev-vdW-DF2's by over 2 μB, so that energy may include the slab's own magnetism."]}, "run_times": ["a search for a fragment's layers with the learned potential PET-MAD (147 atoms): 5,693 s on 16 vCPUs (Intel Xeon).", "anneals by molecular dynamics, and relaxations with a learned potential, and not DFT (133 atoms): 142 s on one shared H100.", "relaxations with a learned potential, and not DFT (133 atoms): 1 s on one shared H100.", "rev-vdW-DF2 relaxation of a slab in our DFT code, 4 runs (133 atoms): 259 to 1,219 s each on 16 vCPUs (AMD EPYC, Intel Xeon).", "rev-vdW-DF2 single point on a slab in our DFT code, with a search for lower electronic states, 4 runs (133 to 155 atoms): 81 to 927 s each on 16 vCPUs (AMD EPYC, Intel Xeon).", "a search for a fragment's poses with the learned potential PET-MAD (155 atoms): 2,652 s on 16 vCPUs (AMD EPYC).", "a search for a step's saddles with the learned potential PET-MAD (155 atoms): 2,164 s on 16 vCPUs (Intel Xeon).", "rev-vdW-DF2 search for a saddle and its ends in our DFT code, with the learned potential PET-MAD choosing the steps (155 atoms): 12,368 s on 16 vCPUs (Intel Xeon).", "r²SCAN+rVV10 single point on a slab in our DFT code, with a search for lower electronic states, 2 runs (133 atoms): 381 to 1,227 s each on 16 vCPUs (AMD EPYC, Intel Xeon).", "optB88-vdW single point on a slab in our DFT code, with a search for lower electronic states, 2 runs (133 to 155 atoms): 54 to 2,102 s each on 16 vCPUs (AMD EPYC).", "RPBE single point on a slab in our DFT code, with a search for lower electronic states, 2 runs (133 to 155 atoms): 66 to 3,090 s each on 16 vCPUs (Intel Xeon).", "a single point in our DFT code, with no result as it passed its time limit: 10,804 s on 16 vCPUs (Intel Xeon).", "r²SCAN+rVV10 single point on a slab in our DFT code, with a search for lower electronic states (155 atoms): 6,666 s on 32 vCPUs (Intel Xeon).", "rev-vdW-DF2 force constants of an adsorbate by finite differences in our DFT code, 4 runs (155 atoms): 2,087 to 4,239 s each on 16 vCPUs (AMD EPYC, Intel Xeon)."]}